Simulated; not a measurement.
{"material": "amorphous SiO₂/largely crystalline HfO₂ with an oxide layer of 75% Ti and 25% Yb", "family": "dipole layers between amorphous silica and largely crystalline hafnia", "design": {"dopant": "Ti", "codopant": "Yb", "share": 25}, "added_cations_1e14_per_cm2": {"Ti": 5.44, "Yb": 1.81}, "method": "Learned potentials made this structure. NEP89 quenched the two films, and PET-MAD relaxed them, and then, with every mass set to 25 u, melted the middle of the stack at 5000 K, held it at 3200 K for 4.5 ps, cooled it to 1400 K in 9 ps and then to 100 K, and relaxed it. r²SCAN in VASP at 420 eV (PAW, Γ point, dipole correction) then relaxed it for up to 12 steps, towards 0.12 eV/Å. Atoms tagged 0 stayed where the potentials put them, and those tagged 2 moved as one body. A threshold shift is the vacuum step of a blank, which is the same stack with a layer of HfO₂, less this stack's. The learned potential is poor for open 4f shells, so it melted Lu in place of Yb, and only the DFT relaxation tells the two apart. There Yb is trivalent, with its 4f electrons held in the core, so their levels are left out of the gap. Our DFT code has no PAW file of Eu, Gd or Yb with 4f in the core, so VASP calculated these cells. The undoped ones are our DFT code's.", "check_against_measurements": "This method missed its check: for six elements, differences between mean shifts were 0.32 V off, where 0.25 was allowed and predicting no change gives 0.44. That supports a large change's direction, and not its size. The other quantities are unchecked. Measured with Ti alone, in other stacks: about +0.25 V for 1 nm of its oxide (Maeng et al., Applied Physics Letters 96, 082905, 2010). No measured shift was compared for Yb.", "limits": "There is no silicon channel, gate metal or fixed charge, and the layer was put at the interface by hand. The potentials have no explicit long-range electrostatics. PET-MAD's energies favour large dipoles more than r²SCAN's do, so it probably exaggerates differences between layers. The slab's free faces can set its gap. The melt's height is fixed by an assumed volume for each oxide, which the added thickness mostly repeats.", "note": "This is one small glass. Its step scatters from glass to glass by 0.6 to 1.2 V, depending on the layer, so only the mean of many is a prediction. A state's shares are of its weight inside VASP's PAW spheres, and another division would give other shares.", "zero_of_the_shifts": "The blank only adds HfO₂ to HfO₂, which should shift nothing, yet its vacuum step lies 0.26 ± 0.05 V from that of the stack with no layer, for an unknown cause. So the zero of these shifts is unsure by about that much, and those from the blank were mostly more negative than the measured ones. This layer's mean shift is negative from the blank and positive from the stack with no layer, so the calculation doesn't show which way it moves a threshold.", "threshold_shift_of_all_cells_V": {"mean": -0.087, "standard_error": 0.07, "cells": 126, "mean_from_the_stack_with_no_layer": 0.182}, "r2SCAN": {"vacuum_step_hafnia_less_silica_eV": -2.241, "slab_gap_eV": 3.287, "highest_filled_state_shares": {"O": 0.93, "Si": 0.0, "Hf": 0.02, "Ti": 0.01, "Yb": 0.03}, "lowest_empty_state_shares": {"O": 0.08, "Si": 0.0, "Hf": 0.01, "Ti": 0.88, "Yb": 0.03}, "threshold_shift_V": 0.633, "largest_force_left_eV_per_angstrom": 0.119, "dopants": {"Ti": {"effective_coordination_number": 4.07, "oxygen_bond_angstrom": 1.862, "share_of_its_oxygens_on_Si": 0.45, "share_of_its_oxygens_on_Hf": 0.25}, "Yb": {"effective_coordination_number": 5.43, "oxygen_bond_angstrom": 2.21, "share_of_its_oxygens_on_Si": 0.0, "share_of_its_oxygens_on_Hf": 0.73}}, "Si_O_Si_bridges": 42, "oxygens_on_one_Si": 12, "O_O_bonds": 0}, "structure_from_the_learned_potentials": {"cell_angstrom": [10.5, 10.5, 29.0], "elements": "O O O Si O Si O Si O O O Si Si O Si O Si O O Si O O O Si Si O O O Si Si O Si O Si O Si O Si O Si O O Si O Si O O O O Si O O O O O O O O O O Si O Si O Si O O O O O Si O Hf Hf O Hf O O O O O O Hf O Hf Hf O Hf O Hf O O O O O Hf Hf Hf O O Hf O Hf O O O O Hf Hf O O O Hf O O O Hf O O Hf O O O Hf O O O O O O Hf O Hf O O O Hf O O Hf O O Hf O O Ti O O Ti Yb Ti Ti O O Yb O O O O Ti O O O O O O Ti", "tags": "11101001101000111110100100000011100101010110010010110101001111001000111022211212212212111122111211121212112121212212112221222121211121221212122111111111111111111111111", "positions_angstrom": [[2.615, 5.953, 10.004], [0.177, 2.477, 11.333], [4.494, 0.479, 9.792], [3.048, 6.274, 8.473], [6.098, 6.209, 10.015], [3.704, 4.766, 6.008], [3.866, 1.414, 7.518], [5.103, 0.977, 11.194], [2.551, 8.827, 12.542], [5.513, 8.206, 5.393], [8.162, 3.84, 15.728], [8.765, 9.824, 6.326], [5.03, 0.634, 8.335], [2.208, 0.648, 5.569], [2.579, 10.27, 11.845], [6.564, 0.328, 11.363], [5.661, 7.399, 9.019], [8.232, 8.838, 10.908], [8.885, 1.766, 9.68], [8.962, 6.721, 6.517], [7.004, 5.78, 17.986], [8.94, 5.704, 7.796], [10.147, 10.12, 5.481], [3.762, 6.598, 15.435], [7.987, 1.631, 8.312], [7.657, 6.452, 5.546], [0.04, 3.918, 8.954], [5.44, 9.821, 7.443], [5.764, 9.775, 5.836], [8.961, 4.293, 8.593], [4.06, 0.334, 12.218], [6.74, 9.214, 11.236], [0.937, 1.461, 8.993], [3.611, 1.467, 5.918], [2.461, 5.691, 5.405], [4.244, 3.575, 15.158], [8.666, 0.412, 7.515], [0.125, 1.392, 12.546], [1.766, 6.825, 7.651], [1.063, 10.349, 9.117], [6.324, 6.992, 7.59], [7.983, 4.404, 9.885], [4.955, 3.764, 12.298], [6.371, 1.542, 8.385], [6.106, 6.777, 5.985], [0.438, 5.106, 11.444], [8.414, 3.063, 7.663], [5.112, 5.533, 5.582], [2.189, 10.082, 10.27], [1.471, 6.856, 6.042], [5.97, 8.725, 9.892], [10.273, 9.62, 9.722], [4.819, 0.511, 5.241], [5.076, 3.24, 13.82], [8.879, 8.308, 6.922], [6.235, 4.694, 12.021], [3.632, 4.993, 7.628], [3.628, 3.132, 5.595], [4.304, 7.63, 14.302], [9.743, 0.079, 12.158], [9.727, 9.28, 11.194], [8.289, 6.184, 11.723], [1.202, 9.896, 5.988], [1.726, 8.403, 5.508], [7.166, 5.38, 10.896], [1.096, 9.805, 7.592], [4.09, 7.516, 8.671], [7.354, 10.024, 5.509], [0.406, 4.364, 16.069], [3.48, 4.416, 12.136], [10.402, 2.44, 9.751], [10.402, 6.494, 5.775], [4.12, 9.328, 23.325], [9.377, 9.323, 23.337], [5.267, 0.575, 23.759], [2.546, 9.46, 19.312], [7.042, 3.999, 20.005], [0.341, 2.323, 21.94], [1.649, 0.578, 20.153], [5.592, 5.827, 21.94], [5.263, 4.078, 23.754], [5.905, 10.151, 15.393], [4.116, 5.824, 23.324], [8.123, 2.323, 21.754], [6.85, 0.371, 16.932], [1.458, 0.575, 22.222], [5.214, 3.692, 16.42], [0.175, 7.456, 18.324], [1.334, 9.076, 17.817], [8.334, 5.698, 19.66], [0.344, 9.325, 21.942], [8.118, 5.827, 21.753], [0.534, 9.016, 14.427], [6.912, 2.147, 17.997], [7.752, 0.538, 19.961], [1.453, 7.574, 22.218], [5.758, 3.913, 18.265], [2.8, 2.202, 19.521], [9.39, 7.448, 19.917], [2.827, 0.58, 23.698], [9.597, 2.571, 15.744], [0.02, 7.569, 23.752], [2.877, 6.031, 19.655], [5.263, 7.575, 23.756], [4.657, 5.51, 19.025], [9.249, 9.084, 18.011], [8.081, 0.575, 23.716], [5.599, 7.327, 18.344], [4.118, 2.324, 23.327], [3.954, 7.961, 19.292], [2.866, 5.822, 21.736], [7.114, 7.517, 15.278], [1.454, 4.073, 22.22], [2.872, 9.336, 21.737], [3.176, 2.402, 15.404], [5.598, 9.328, 21.945], [8.343, 2.424, 19.519], [6.841, 7.471, 20.078], [2.823, 4.076, 23.693], [9.375, 2.321, 23.337], [0.338, 5.822, 21.937], [9.614, 4.07, 19.948], [8.078, 7.576, 23.71], [6.708, 4.076, 22.236], [0.02, 4.072, 23.755], [6.559, 9.224, 18.119], [2.87, 2.323, 21.736], [9.627, 2.562, 17.932], [2.824, 7.577, 23.688], [10.255, 7.215, 16.268], [8.09, 9.088, 19.6], [9.616, 5.896, 14.206], [9.372, 5.821, 23.336], [2.831, 10.097, 15.422], [8.077, 4.074, 23.71], [8.127, 9.333, 21.754], [0.478, 4.103, 18.296], [0.024, 0.572, 23.757], [1.555, 7.642, 20.062], [6.712, 0.576, 22.24], [3.336, 0.509, 18.187], [5.597, 2.325, 21.946], [6.708, 7.576, 22.237], [1.872, 4.12, 20.032], [6.308, 8.598, 12.661], [2.139, 5.569, 11.722], [3.542, 5.053, 15.021], [5.132, 2.563, 11.242], [9.966, 6.318, 12.404], [10.244, 9.733, 16.201], [2.498, 1.09, 16.446], [5.963, 8.536, 14.439], [1.486, 6.319, 13.36], [1.646, 0.835, 12.64], [8.324, 5.891, 16.053], [1.611, 5.904, 18.128], [4.595, 2.809, 19.347], [8.559, 0.661, 16.066], [10.073, 2.102, 13.869], [2.231, 8.724, 14.348], [1.945, 2.757, 17.846], [9.53, 5.671, 18.024], [10.433, 7.972, 11.819], [0.721, 1.1, 16.224], [4.699, 6.867, 16.686], [2.254, 7.178, 15.649], [0.714, 5.996, 15.16]]}, "structure_after_r2SCAN": {"cell_angstrom": [10.5, 10.5, 29.0], "elements": "O O O Si O Si O Si O O O Si Si O Si O Si O O Si O O O Si Si O O O Si Si O Si O Si O Si O Si O Si O O Si O Si O O O O Si O O O O O O O O O O Si O Si O Si O O O O O Si O Hf Hf O Hf O O O O O O Hf O Hf Hf O Hf O Hf O O O O O Hf Hf Hf O O Hf O Hf O O O O Hf Hf O O O Hf O O O Hf O O Hf O O O Hf O O O O O O Hf O Hf O O O Hf O O Hf O O Hf O O Ti O O Ti Yb Ti Ti O O Yb O O O O Ti O O O O O O Ti", "tags": "11101001101000111110100100000011100101010110010010110101001111001000111022211212212212111122111211121212112121212212112221222121211121221212122111111111111111111111111", "positions_angstrom": [[2.634, 5.916, 9.996], [0.165, 2.374, 11.377], [4.501, 0.445, 9.794], [3.048, 6.274, 8.473], [6.129, 6.197, 10.048], [3.704, 4.766, 6.008], [3.866, 1.414, 7.518], [5.064, 0.853, 11.239], [2.581, 8.568, 12.472], [5.513, 8.206, 5.393], [8.129, 3.32, 15.801], [8.765, 9.824, 6.326], [5.03, 0.634, 8.335], [2.208, 0.648, 5.569], [2.547, 10.053, 11.831], [6.513, 0.188, 11.479], [5.663, 7.37, 9.027], [8.183, 8.664, 10.941], [8.875, 1.768, 9.687], [8.962, 6.721, 6.517], [7.016, 5.22, 17.994], [8.94, 5.704, 7.796], [10.147, 10.12, 5.481], [3.709, 6.186, 15.484], [7.987, 1.631, 8.312], [7.657, 6.452, 5.546], [0.04, 3.918, 8.954], [5.44, 9.821, 7.443], [5.764, 9.775, 5.836], [8.961, 4.293, 8.593], [3.996, 0.172, 12.213], [6.7, 9.079, 11.293], [0.928, 1.405, 9.065], [3.611, 1.467, 5.918], [2.461, 5.691, 5.405], [4.126, 3.196, 15.202], [8.666, 0.412, 7.515], [0.074, 1.208, 12.518], [1.766, 6.825, 7.651], [1.034, 10.284, 9.129], [6.324, 6.992, 7.59], [7.995, 4.392, 9.893], [4.953, 3.682, 12.337], [6.371, 1.542, 8.385], [6.106, 6.777, 5.985], [0.515, 5.043, 11.492], [8.414, 3.063, 7.663], [5.112, 5.533, 5.582], [2.176, 9.931, 10.247], [1.471, 6.856, 6.042], [5.934, 8.691, 9.917], [10.234, 9.532, 9.708], [4.819, 0.511, 5.241], [5.026, 3.172, 13.869], [8.879, 8.308, 6.922], [6.234, 4.595, 12.024], [3.632, 4.993, 7.628], [3.628, 3.132, 5.595], [4.293, 7.098, 14.27], [9.638, -0.055, 12.108], [9.682, 9.131, 11.163], [8.309, 6.058, 11.819], [1.202, 9.896, 5.988], [1.726, 8.403, 5.508], [7.172, 5.327, 10.926], [1.096, 9.805, 7.592], [4.09, 7.516, 8.671], [7.354, 10.024, 5.509], [0.351, 3.862, 16.129], [3.518, 4.427, 12.164], [10.4, 2.424, 9.778], [10.402, 6.494, 5.775], [4.156, 8.733, 23.325], [9.413, 8.728, 23.337], [5.303, -0.02, 23.759], [2.581, 8.902, 19.303], [7.054, 3.429, 20.013], [0.377, 1.728, 21.94], [1.686, -0.006, 20.169], [5.628, 5.232, 21.94], [5.299, 3.483, 23.754], [5.917, 9.58, 15.503], [4.152, 5.23, 23.324], [8.159, 1.729, 21.754], [6.899, -0.218, 17.006], [1.494, -0.02, 22.222], [5.072, 3.257, 16.488], [0.191, 6.896, 18.388], [1.311, 8.533, 17.882], [8.336, 5.13, 19.67], [0.38, 8.73, 21.942], [8.154, 5.232, 21.753], [0.43, 8.588, 14.382], [6.912, 1.593, 18.009], [7.814, -0.043, 19.921], [1.489, 6.979, 22.218], [5.764, 3.346, 18.276], [2.805, 1.631, 19.504], [9.402, 6.877, 19.963], [2.863, -0.015, 23.697], [9.571, 2.056, 15.777], [0.056, 6.975, 23.752], [2.891, 5.459, 19.66], [5.298, 6.981, 23.755], [4.67, 4.949, 19.028], [9.238, 8.481, 18.02], [8.117, -0.019, 23.715], [5.61, 6.743, 18.372], [4.153, 1.73, 23.326], [3.951, 7.376, 19.288], [2.902, 5.227, 21.735], [7.16, 6.972, 15.186], [1.49, 3.478, 22.219], [2.908, 8.741, 21.737], [3.17, 1.912, 15.321], [5.634, 8.733, 21.945], [8.358, 1.864, 19.52], [6.859, 6.872, 20.1], [2.859, 3.482, 23.693], [9.411, 1.726, 23.336], [0.374, 5.227, 21.936], [9.619, 3.512, 19.962], [8.114, 6.981, 23.71], [6.744, 3.481, 22.236], [0.056, 3.477, 23.754], [6.57, 8.622, 18.172], [2.906, 1.728, 21.736], [9.639, 2.017, 17.958], [2.86, 6.982, 23.687], [10.288, 6.699, 16.318], [8.103, 8.492, 19.615], [9.739, 5.443, 14.22], [9.408, 5.226, 23.336], [2.755, 9.567, 15.413], [8.113, 3.48, 23.71], [8.163, 8.738, 21.754], [0.483, 3.556, 18.312], [0.06, -0.022, 23.757], [1.574, 7.058, 20.08], [6.748, -0.018, 22.239], [3.327, -0.049, 18.18], [5.633, 1.731, 21.946], [6.743, 6.982, 22.237], [1.882, 3.544, 20.04], [6.254, 8.361, 12.677], [2.213, 5.604, 11.73], [3.284, 4.629, 15.192], [5.077, 2.44, 11.334], [9.997, 6.192, 12.473], [10.31, 9.202, 16.264], [2.498, 0.587, 16.396], [5.961, 8.032, 14.441], [1.549, 6.252, 13.446], [1.555, 0.555, 12.628], [8.374, 5.359, 16.041], [1.627, 5.345, 18.145], [4.592, 2.245, 19.347], [8.587, 0.114, 16.125], [10.046, 1.838, 13.89], [2.123, 8.224, 14.23], [1.945, 2.212, 17.847], [9.545, 5.14, 18.064], [10.441, 7.843, 11.787], [0.71, 0.615, 16.198], [4.741, 6.409, 16.672], [2.242, 6.831, 15.758], [0.789, 5.518, 15.246]]}, "run_times": ["melt and quench of 2 cells with the learned potential PET-MAD, 64 runs (167 atoms): 2,597 to 5,814 s each on 4 vCPUs (AMD EPYC, Intel Xeon).", "r²SCAN relaxation in VASP, 128 runs (167 atoms): 1,083 to 16,173 s each on 16 vCPUs (AMD EPYC, Intel Xeon).", "HSE06 single point in VASP, 4 runs (167 atoms): 1,856 to 2,210 s each on 16 vCPUs (AMD EPYC, Intel Xeon)."]}